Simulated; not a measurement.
{"formula": "SrZnPoO", "space_group": "P6_3mc", "property": "relaxed structure and formation energy", "method": {"name": "r²SCAN", "program": "our DFT code", "known_error": "On layered and molecular crystals in our tests, it missed measured formation enthalpies by 0.09 eV per atom on average, and without dispersion forces made volumes 4% too large."}, "notes": ["A learned potential took the relaxation's first steps, and DFT finished it. No distortion of lower symmetry was looked for, except any that an order of spins or orbitals brings, so the crystal may be unstable against one.", "The values with spin–orbit coupling rest on a further run, with no atom moved. All the others leave it out. In our tests on six compounds, our DFT code and VASP differed by 0.01 eV per atom on average in the coupling's effect on the formation energy.", "The hull is built from a list of measured and predicted phases of these elements, in the same method. Most of those were relaxed by a learned potential and then loosely by DFT, which in a few left the potential's cell as it was.", "Without spin–orbit coupling, which lowers free atoms of Tl, Pb, Bi and Po, the cohesive energy is too high.", "The density takes Po's mass number as 209.", "Our list of phases has no other structure of this formula, so none was compared.", "Nearly all the compounds of Po from which the hull is built are copies of like elements' compounds, so a missing competing phase is likelier than usual.", "Polonium has no stable isotope, so this crystal is radioactive.", "Its two gaps alone don't show whether spin–orbit coupling has inverted the bands.", "Without spin–orbit coupling, the gap in r²SCAN of a compound of Pb, Bi or Po can be far wider than the real one, as it is in PbTe and Bi₂Te₃.", "With spin–orbit coupling a gap in r²SCAN is usually too narrow, unless the bands are inverted, so it needn't be nearer the real one than the gap without."], "values": {"formation_energy_eV_per_atom": -1.679, "energy_above_hull_meV_per_atom": 26, "cohesive_energy_eV_per_atom": 3.75, "band_gap_eV": 1.33, "gap_is_direct": true, "least_direct_gap_eV": 1.33, "density_g_per_cm3": 6.36, "volume_Å3_per_atom": 24.69, "magnetic_order": "none", "formation_energy_with_spin_orbit_eV_per_atom": -1.622, "band_gap_with_spin_orbit_eV": 0.62, "least_direct_gap_with_spin_orbit_eV": 0.62, "dimensions_of_bonding": 2, "is_polar": true, "nearest_neighbours_Å": {"Zn–O": 1.89, "Sr–O": 2.51, "Zn–Po": 2.73}, "neighbours": {"Sr": "3 O at 2.51 Å [SrO₃, with angles of 116°]", "Zn": "1 O at 1.89 Å and 3 Po at 2.73 Å", "Po": "3 Zn at 2.73 Å", "O": "1 Zn at 1.89 Å and 3 Sr at 2.51 Å [OZnSr₃ tetrahedron, angles 102 to 116°]"}, "shortest_distances_of_other_pairs_Å": {"Sr–Zn": 3.44, "Sr–Po": 3.6}, "lowest_mixture_of_other_formulas": [{"formula": "ZnO", "space_group": "P6_3mc", "share_of_atoms": 0.5, "formation_energy_eV_per_atom": -1.636, "structure_is_from": "the Materials Project"}, {"formula": "SrPo", "space_group": "Fm-3m", "share_of_atoms": 0.5, "formation_energy_eV_per_atom": -1.775}], "energy_above_that_mixture_meV_per_atom": 26}, "structure": {"cell": {"a": 4.25, "c": 12.628}, "sites": [["Sr", "2b", "1/3", "2/3", 0], ["Zn", "2a", 0, 0, 0.191], ["Po", "2b", "1/3", "2/3", 0.2854], ["O", "2a", 0, 0, 0.0411]], "relaxed_in": "r²SCAN", "before_relaxation": {"source": "a guess, made by putting other elements into another crystal's structure, with its cell estimated from like compounds, by learned potentials and a fit to DFT's volumes", "space_group": "P6_3mc", "cell": {"a": 4.232, "c": 12.552}, "sites": [["Sr", "2b", "1/3", "2/3", 0], ["Zn", "2a", 0, 0, 0.1946], ["Po", "2b", "1/3", "2/3", 0.2881], ["O", "2a", 0, 0, 0.0437]]}}, "notes_on_the_results": {"notes": ["Through its 3 O, Sr shares corners with 6 Sr (Sr–O–Sr 116°). That count leaves out Zn and Po.", "The strongest bonds, judged by their lengths, form layers, and the shortest contact between those is Sr–Po at 3.66 Å.", "The formation energy is relative to fcc Sr (ferromagnetic in r²SCAN, unlike the real metal; the moments lower that metal by about 8 meV per Sr atom), hcp Zn, simple cubic Po and O₂ molecules.", "The relaxed crystal is itself among the listed phases, one built by analogy with a form of SrZnOTe.", "No moments survive from a start with parallel spins.", "The band gap is direct, at Γ."]}, "run_times": {"relaxation_and_ground_state": ["The learned potential PET-MAD, first guess at the structure, which DFT may not use (8 atoms): 12 s on 4 vCPUs (AMD EPYC).", "Our DFT code, r²SCAN single point, 3 runs (8 atoms): from 11 s (50 k-points) to 35 s (72 k-points, spin-polarised) on 4 vCPUs (Intel Xeon), summing to 61 s.", "Our DFT code, r²SCAN relaxation (8 atoms, 72 k-points, 9 steps): 71 s on 4 vCPUs (Intel Xeon).", "Our DFT code, r²SCAN single point with band energies, 2 runs (8 atoms, 54 k-points): 17 s (bands at 3 k-points) and 36 s (bands at 48 k-points) on 4 vCPUs (Intel Xeon).", "Our DFT code, r²SCAN+SOC single point with band energies (8 atoms, 50 k-points, bands at 6 k-points): 89 s on 4 vCPUs (Intel Xeon).", "Our DFT code, r²SCAN+SOC single point with band energies (8 atoms, 50 k-points, with a search for the band edges over many further k-points): 66 s on 16 vCPUs (Intel Xeon).", "Together these used 37 vCPU-minutes."]}}